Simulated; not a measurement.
{"formula": "Rb2CuAmCl6", "space_group": "C2/m", "property": "Bader charges", "method": {"name": "r²SCAN+rVV10, with Bader's analysis of the density", "program": "our DFT code", "known_error": "In our tests on over 100 crystals, our DFT code's and VASP's mean charges of an element differed by 0.01 e in the median, and by about 0.3 e at most, in perchlorates, where our DFT code's match a calculation with all the electrons."}, "notes": ["A Bader charge is not an oxidation state: in a salt it's usually smaller, and in an alloy it also counts how the atoms share the space.", "Our own script averages the atoms' charges, and gives any maximum of the density on a bond between two like atoms of a non-metal or metalloid to those atoms.", "Electrons between the atoms, as in an electride, count as an atom's unless the density has a maximum there.", "The values leave out spin–orbit coupling.", "The remaining notes are on the crystal's structure and ground state.", "Nearly all the compounds of Am from which the hull is built are copies of like elements' compounds, so a missing competing phase is likelier than usual.", "r²SCAN binds monovalent Cu in halides too weakly against divalent Cu and the metal, by 0.3 to 0.5 eV for each Cu atom in our tests against measurement. So it makes the real CuCl, CuBr and CuI unstable, and halides with less Cu too stable.", "A partly filled 5f shell has several states in r²SCAN, and a calculation can end in one that is up to 0.1 eV per atom above the lowest, with another gap and another ranking of the magnetic orders. An order of the 5f electrons can distort a crystal far more here than it really does: in our tests it strained a cubic one by 3.5%. In our tests against measurement, r²SCAN bound trivalent americium too weakly, by about 0.8 eV for each Am atom, and tetravalent by 0.4. So it can make americium divalent where it really isn't.", "The ground state's moments on americium are the spins alone, without the orbital moments that spin–orbit coupling brings. In trivalent americium, the usual kind, the orbital moment cancels the spin, so americium may really have no moment.", "r²SCAN puts the filled 5f levels of americium too high and the empty ones too low, which can close a gap.", "Without a U, r²SCAN+rVV10 can turn an insulating oxide or halide with moments into a metal.", "r²SCAN+rVV10 can give a metal moments that are too large, or that the real one lacks, and can choose the wrong order."], "caution": "The crystal's structure or ground state is in some doubt; see the notes after the results.", "values": {"mean_charges_e": {"Rb": 0.88, "Cu": 0.83, "Am": 1.86, "Cl": -0.74}, "mean_basin_volumes_Å3": {"Rb": 28.6, "Cu": 11.5, "Am": 20.0, "Cl": 31.0}}, "structure": {"cell": {"a": 12.617, "b": 7.195, "c": 7.242, "beta": 123.28}, "sites": [["Rb", "4i", 0.2552, 0, 0.7651], ["Cu", "2a", 0, 0, 0], ["Am", "2d", 0, 0.5, 0.5], ["Cl", "4i", 0.244, 0, 0.2966], ["Cl", "8j", 0.0295, 0.2366, 0.7933]], "relaxed_in": "r²SCAN+rVV10", "starting_structure": "a guess, made by putting other elements into another crystal's structure, with its cell estimated from like compounds, by learned potentials and a fit to DFT's volumes"}, "ground_state": {"method": "r²SCAN+rVV10", "program": "our DFT code", "energy_above_hull_meV_per_atom": 52, "magnetic_order": "antiferromagnetic", "kind_of_order_is_decided_in_this_method": false}, "notes_on_the_results": {"notes": ["The remaining notes are on the crystal's structure and ground state.", "The crystal's relaxation began in space group Fm-3m with 10 atoms in the primitive cell, and didn't keep that symmetry.", "The magnetic order is undecided, since the states that were compared may fill their orbitals differently.", "Against the structure on which the magnetic orders were first compared, the lowest one's relaxation strains the crystal by up to 2.4% and shifts atoms by up to 0.41 Å."]}, "run_times": {"this_property": ["Our DFT code, r²SCAN+rVV10 single point with Bader charges (20 atoms, 168 k-points, spin-polarised): 3.0 min on 16 vCPUs (Intel Xeon)."]}}